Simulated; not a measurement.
{"formula": "EuMg3Ge3", "space_group": "Cmcm", "property": "Mössbauer parameters", "of": {"nucleus": "151Eu"}, "method": {"name": "r²SCAN", "program": "dft", "known_error": "In our tests its isomer shifts missed 26 measured ones by 1.3 mm/s on average, of a range of 14."}, "notes": ["The parameters are for atoms at rest. Velocities are for the γ ray of 21.54 keV. The coupling is eQVzz, for the ground level's tabulated quadrupole moment Q of +903 mb (Stone, IAEA, INDC(NDS)-0833, 2021).", "The isomer shift is against EuF₃, from the density at the nucleus by a straight line that is fitted to the measured shifts of 26 sites. It spreads the shifts of Eu(II) about half as widely again as they are measured. For Eu(III) it has held only in oxides and a fluoride. Beside Cl and Br, r²SCAN left that ion partly divalent, and its shift 4 mm/s too low. We haven't compared this nucleus's calculated couplings with measured ones.", "Spin–orbit coupling is left out, which can move the gradients at and beside Eu. In our tests it moved some heavy elements' by next to nothing, and Bi's in Bi₂Se₃ by over half.", "The gradients are those of the magnetic state, whose order, uneven filling of the orbitals or slight distortion can give a site a gradient or an asymmetry that the structure's symmetry forbids.", "In a metal, Eu that is really trivalent or of intermediate valence can come out too nearly divalent, with a shift that is several mm/s too low.", "The remaining notes are on the crystal's structure and ground state.", "r²SCAN puts Eu's filled 4f levels too high, which narrows the gap of a compound of divalent Eu or closes it, and its volume can be 5% too small.", "r²SCAN can choose the wrong magnetic order in a metal."], "caution": "Some of these results are doubtful; see the notes after them.", "structure": {"cell": {"a": 4.484, "b": 30.785, "c": 4.531}, "sites": [["Eu", "4c", 0, 0.0551, 0.25], ["Mg", "4c", 0, 0.6462, 0.25], ["Mg", "4c", 0, 0.7499, 0.25], ["Mg", "4c", 0, 0.8531, 0.25], ["Ge", "4c", 0, 0.1984, 0.25], ["Ge", "4c", 0, 0.4025, 0.25], ["Ge", "4c", 0, 0.4823, 0.25]], "relaxed_in": "r²SCAN", "starting_structure": "a calculated one from the Materials Project"}, "values": {"sites": {"Eu": {"isomer_shift_mm_per_s": -11.1, "quadrupole_coupling_mm_per_s": -1.48, "Vzz_1e21_V_per_m2": -1.17, "asymmetry": 0.66, "Vzz_axis": "along a"}}}, "ground_state": {"method": "r²SCAN", "program": "dft", "energy_above_hull_meV_per_atom": 10, "magnetic_order": "antiferromagnetic"}, "notes_on_the_results": {"notes": ["At Eu, a coarser mesh of k-points changes the quadrupole coupling by 0.08 mm/s.", "No hyperfine field is given, since in our tests at Eu and Gd its contact part was 3 to 8 times the whole measured field."]}, "run_times": {"this_property": ["r²SCAN single point with electric field gradients, 2 runs (14 atoms, spin-polarised): 2.4 min (432 k-points) and 2.8 min (630 k-points) on 16 vCPUs (AMD EPYC)."]}}